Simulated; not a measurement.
{"formula": "Fr2PtP2", "space_group": "Cmcm", "property": "spin–orbit splittings at the band edges", "method": {"name": "r²SCAN with spin–orbit coupling", "program": "dft", "known_error": "In our tests on 11 semiconductors with no atom heavier than tellurium, r²SCAN's split-off energies were typically 5% under the measured ones (in Carrier and Wei, arXiv:cond-mat/0403409), while its gaps are usually too narrow, and its spin splittings have had only one test against measurement (Sakano et al., arXiv:1205.3005)."}, "notes": ["The bands, and so the gap, were made self-consistent with spin–orbit coupling, with no atom moved.", "The crystal has an inversion, which with time reversal keeps every level twofold, so no band's spins are split.", "Coordinates of k are in the reciprocal axes of the conventional cell.", "The remaining notes are on the crystal's structure and ground state.", "Nearly all the compounds of Fr from which the hull is built are copies of like elements' compounds, so a missing competing phase is likelier than usual."], "caution": "The crystal's structure or ground state is in some doubt; see the notes after the results.", "structure": {"cell": {"a": 6.906, "b": 14.955, "c": 6.323}, "sites": [["Fr", "4c", 0, 0.2135, 0.25], ["Fr", "4c", 0, 0.5848, 0.25], ["Pt", "4a", 0, 0, 0], ["P", "8g", 0.158, 0.9037, 0.25]], "relaxed_in": "r²SCAN+rVV10", "starting_structure": "a guess, made by putting other elements into another crystal's structure, with its cell estimated from like compounds, by learned potentials and a fit to DFT's volumes"}, "values": {"r²SCAN_gap_without_the_coupling_eV": 0.97, "r²SCAN_gap_with_the_coupling_eV": 0.93, "valence_top_at": "Γ", "conduction_bottom_at": "near k = (0.38, 1, 0.3)", "valence_spin_splitting_meV": 0, "valence_spin_splitting_coefficient_α_eV_Å": 0, "conduction_spin_splitting_meV": 0, "conduction_spin_splitting_coefficient_α_eV_Å": 0}, "ground_state": {"method": "r²SCAN+rVV10", "program": "dft", "energy_above_hull_meV_per_atom": 0, "magnetic_order": "none"}, "notes_on_the_results": {"notes": ["Without the coupling, neither edge is a threefold level that lies clear of the other bands, so no split-off energy is given.", "The remaining notes are on the crystal's structure and ground state.", "At its size, the gap in r²SCAN+rVV10 is typically 20 to 40% too narrow, by our tests, and can be under half the real one."]}, "run_times": {"this_property": ["r²SCAN single point, 2 runs (10 atoms): 33 s (36 k-points) and 48 s (120 k-points) on 4 vCPUs (Intel Xeon).", "r²SCAN single point with band energies, 3 runs (10 atoms, 36 k-points): from 17 s (bands at 26 k-points) to 63 s (bands at 52 k-points) on 4 vCPUs (Intel Xeon), summing to 2.1 min.", "r²SCAN+SOC single point with band energies (10 atoms, 36 k-points, with a search for the band edges over many further k-points): 5.5 min on 16 vCPUs (Intel Xeon).", "Together these used 1.7 vCPU-hours."]}}